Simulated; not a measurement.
{"material": "amorphous Ge₁₈Se₇₀Te₁₂", "family": "infrared chalcogenide glasses", "design": {"base": "Se", "second": "Te", "second_percent": 12, "third": "Ge", "third_percent": 18, "fourth": null, "fourth_percent": 0}, "nominal_atomic_percent": {"Ge": 18.0, "Se": 70.0, "Te": 12.0}, "method": "One cell of this glass, which learned potentials quenched from the melt and DFT then relaxed. One cell's values scatter about the glass's. The melts were cooled under a load, which was chosen to bring six trial glasses near their measured densities. So fast a quench leaves more disorder than a real glass has, and the composition may really crystallise or unmix. VASP then calculated the cells in r²SCAN+rVV10 at one k-point, without spin. A cell counts as relaxed if no force is over 0.15 eV/Å. A learned potential proposes how the ions follow a strain or a field, and directions in which it slides are pinned. That can leave one cell's modulus a fifth too high. The moduli are Voigt's averages, an upper bound. Neighbours are counted within 0.4 Å of the sum of their covalent radii but not across four-membered rings, and their means are over the atoms. The mean bond length averages each kind of bond's median. The formation energy is from the elements' crystals and molecules, whose runs had their own cutoff and k-meshes, with no correction. The electrons' responses are plain r²SCAN's. The spectrum is of independent electrons on a finer mesh, with the empty bands raised by HSE06's shift. Tauc's line is fitted where α is 100,000 to 400,000 per cm. The index is at 1550 nm, from that spectrum alone. The index leaves out the defects' absorption, below the Tauc gap or under 0.25 eV in r²SCAN. A nearly gapless cell's index can be a fifth from the others'.", "check_against_measurements": {"summary": "Against measurements on chalcogenide films and glasses, this method's mean error, and its root-mean-square error in a change, were: density 3% low and 4% (32 cases, and 1 with no value); Young's modulus 14% low and 20% (32 cases); index 7% high and 11% (18 cases); dielectric constant κ 4% high and 24% (8 cases, and 2 with no value); Tauc gap 22% low and 29% (27 cases). Over amorphous materials of all sorts, they were 1% high and 2% for 50 bond lengths, and 1% high and 13% for 53 coordination numbers. Between like materials the Tauc gap did no better than predicting no change. There were too few cases to judge dielectric constant κ. No formation energy or thermal conductivity was compared.", "properties": {"density": {"bar": "met", "least_change_taken_as_resolved": "10%"}, "Young's modulus": {"bar": "missed, with an error in a change of 20%, against a bar of 13% and 44% for predicting no change", "least_change_taken_as_resolved": "22%"}, "refractive index": {"bar": "missed, with an error in a change of 11%, against a bar of 3.5% and 22% for predicting no change", "least_change_taken_as_resolved": "13%"}, "mean bond length": {"bar": "missed, with an error in a change of 2.7% among films, against a bar of 2% and 22% for predicting no change", "least_change_taken_as_resolved": "4%"}, "mean coordination number": {"bar": "missed, with an error in a change of 13% (15% among films), against a bar of 10% and 69% for predicting no change", "least_change_taken_as_resolved": "17%"}}, "failed": {"Tauc gap, between like materials": "an error in a change of 29%, against a bar of 9% and 24% for predicting no change"}}, "atoms_in_the_cell": {"Ge": 18, "Se": 70, "Te": 12}, "density_g_per_cm3": 4.336, "youngs_modulus_gpa": 13.81, "mean_coordination": 2.36, "mean_bond_length_angstrom": 2.411, "formation_energy_ev_per_atom": -0.086, "bulk_modulus_gpa": 10.081, "shear_modulus_gpa": 5.43, "failures": [], "structure_from_the_learned_potential": {"cubic_cell_side_angstrom": 14.705, "positions_angstrom": {"Ge": [[14.07, 3.025, 4.03], [0.403, 7.338, 13.604], [7.824, 0.022, 14.653], [10.654, 14.373, 13.531], [0.515, 5.674, 2.152], [12.591, 12.857, 10.946], [12.227, 1.79, 11.187], [8.775, 5.463, 0.287], [9.742, 9.963, 7.311], [11.382, 6.843, 8.307], [2.304, 4.224, 14.108], [8.411, 6.805, 6.353], [5.605, 0.924, 2.449], [7.105, 7.196, 3.077], [8.635, 9.132, 0.541], [1.666, 10.614, 8.013], [2.254, 10.526, 13.842], [5.15, 1.799, 6.009]], "Se": [[14.652, 11.096, 14.027], [10.914, 12.377, 4.566], [1.477, 1.984, 13.935], [6.554, 0.89, 7.7], [3.456, 11.063, 1.123], [0.594, 9.753, 3.346], [14.246, 0.645, 3.956], [6.701, 13.503, 2.815], [6.602, 9.112, 1.814], [12.073, 3.505, 5.257], [2.743, 5.19, 1.511], [10.085, 2.822, 2.385], [4.0, 3.56, 7.125], [0.156, 13.339, 11.494], [10.707, 4.652, 3.754], [4.447, 4.699, 13.21], [7.912, 8.559, 7.863], [12.765, 12.78, 1.782], [1.267, 3.968, 5.108], [11.335, 12.2, 12.851], [10.72, 14.681, 5.39], [9.918, 14.549, 1.073], [10.4, 7.499, 10.401], [10.386, 3.707, 0.245], [9.998, 11.312, 9.243], [3.168, 0.494, 14.468], [13.874, 3.754, 1.807], [0.261, 12.69, 1.079], [2.571, 8.24, 13.267], [2.723, 1.922, 8.345], [5.909, 11.927, 7.099], [9.091, 11.111, 5.266], [12.518, 1.135, 13.431], [10.463, 3.357, 11.083], [0.541, 5.131, 12.775], [9.899, 5.246, 7.318], [10.119, 7.343, 0.919], [6.43, 5.525, 6.088], [14.299, 2.633, 10.422], [0.769, 9.271, 9.787], [14.46, 11.15, 6.723], [1.722, 1.052, 6.391], [14.156, 7.47, 1.049], [11.583, 14.689, 9.749], [6.996, 5.172, 1.838], [5.377, 11.041, 12.391], [3.258, 0.482, 2.133], [7.039, 11.834, 9.209], [2.657, 7.242, 7.628], [6.482, 12.844, 0.543], [2.795, 12.626, 8.596], [3.328, 9.348, 6.814], [6.272, 2.535, 4.074], [11.681, 8.691, 6.809], [6.559, 1.926, 0.511], [13.615, 6.02, 8.363], [3.616, 0.038, 5.38], [13.482, 8.401, 12.269], [8.027, 5.474, 12.743], [5.337, 7.057, 4.664], [9.696, 11.128, 1.198], [3.2, 11.94, 12.199], [12.447, 11.039, 9.473], [5.868, 2.715, 10.446], [5.89, 10.094, 10.31], [9.147, 7.574, 4.242], [2.586, 7.764, 9.912], [7.447, 4.097, 9.258], [8.172, 9.344, 12.929], [8.594, 0.182, 12.435]], "Te": [[2.904, 9.055, 2.548], [0.637, 6.41, 4.62], [13.328, 3.489, 8.196], [13.098, 0.132, 6.2], [11.963, 10.357, 2.206], [11.921, 6.318, 11.983], [9.069, 2.196, 9.187], [1.035, 11.884, 4.684], [0.841, 14.156, 9.159], [3.947, 4.281, 10.749], [6.453, 7.457, 12.873], [7.599, 13.665, 6.374]]}}, "structure_relaxed_by_dft": {"cubic_cell_side_angstrom": 14.742, "positions_angstrom": {"Ge": [[14.064, 3.019, 4.084], [0.39, 7.33, 13.628], [7.842, 14.742, 14.658], [10.693, 14.36, 13.622], [0.472, 5.686, 2.19], [12.64, 12.849, 11.027], [12.219, 1.727, 11.232], [8.761, 5.569, 0.234], [9.828, 9.976, 7.363], [11.384, 6.839, 8.35], [2.367, 4.244, 14.212], [8.449, 6.857, 6.347], [5.608, 0.936, 2.41], [7.138, 7.293, 3.06], [8.681, 9.261, 0.552], [1.586, 10.636, 7.984], [2.245, 10.539, 13.829], [5.242, 1.804, 5.955]], "Se": [[14.666, 10.991, 14.088], [11.135, 12.364, 4.666], [1.494, 2.023, 14.02], [6.66, 0.87, 7.632], [3.444, 11.113, 1.07], [0.484, 9.823, 3.267], [14.379, 0.647, 3.992], [6.698, 13.549, 2.797], [6.64, 9.224, 1.816], [12.0, 3.329, 5.267], [2.714, 5.2, 1.603], [9.937, 2.929, 2.343], [4.138, 3.579, 7.103], [0.153, 13.409, 11.55], [10.655, 4.608, 3.828], [4.51, 4.796, 13.361], [7.954, 8.607, 7.867], [12.803, 12.783, 1.737], [1.187, 4.025, 5.19], [11.411, 12.192, 12.959], [10.898, 14.664, 5.383], [9.897, 14.57, 1.105], [10.437, 7.392, 10.486], [10.386, 3.81, 0.231], [10.096, 11.309, 9.317], [3.169, 0.49, 14.518], [13.842, 3.772, 1.868], [0.249, 12.714, 0.981], [2.566, 8.238, 13.316], [2.876, 1.98, 8.362], [5.978, 11.946, 7.038], [9.259, 11.113, 5.292], [12.539, 1.108, 13.493], [10.449, 3.286, 11.15], [0.591, 5.101, 12.854], [9.896, 5.268, 7.327], [10.146, 7.431, 0.826], [6.435, 5.623, 6.082], [14.288, 2.615, 10.485], [0.727, 9.265, 9.755], [14.395, 11.237, 6.734], [1.812, 1.123, 6.443], [14.139, 7.44, 1.031], [11.576, 14.643, 9.821], [6.993, 5.291, 1.792], [5.321, 11.152, 12.332], [3.26, 0.481, 2.142], [7.032, 11.819, 9.194], [2.711, 7.28, 7.625], [6.495, 12.864, 0.548], [2.766, 12.637, 8.566], [3.28, 9.415, 6.797], [6.342, 2.55, 4.004], [11.75, 8.687, 6.865], [6.533, 1.896, 0.436], [13.609, 5.976, 8.361], [3.667, 0.041, 5.424], [13.476, 8.341, 12.293], [7.976, 5.64, 12.732], [5.386, 7.188, 4.667], [9.762, 11.166, 1.436], [3.093, 11.926, 12.101], [12.488, 10.948, 9.634], [5.783, 2.667, 10.486], [5.898, 10.091, 10.314], [9.202, 7.606, 4.219], [2.593, 7.806, 9.902], [7.404, 4.045, 9.331], [8.195, 9.535, 12.985], [8.667, 0.119, 12.448]], "Te": [[2.823, 9.141, 2.52], [0.533, 6.444, 4.65], [13.404, 3.443, 8.219], [13.262, 0.131, 6.249], [12.09, 10.296, 2.096], [12.052, 6.158, 11.933], [9.083, 2.206, 9.172], [0.855, 11.947, 4.638], [0.9, 14.233, 9.236], [3.988, 4.35, 10.9], [6.46, 7.655, 12.986], [7.711, 13.647, 6.364]]}}, "run_times": ["melt and quench on a learned NEP in LAMMPS, and an anneal on PET-MAD-S 1.6, 6 runs (100 atoms): 1,095 to 1,138 s each on 4 vCPUs (AMD EPYC).", "r²SCAN+rVV10 relaxation in VASP, 6 runs (100 atoms): 362 to 1,221 s each on 16 vCPUs (AMD EPYC, Intel Xeon).", "r²SCAN response to a field in VASP, 4 runs (100 atoms): 972 to 2,777 s each on 16 vCPUs (AMD EPYC, Intel Xeon).", "r²SCAN+rVV10 force constants in VASP, 4 runs (100 atoms): 678 to 1,059 s each on 16 vCPUs (AMD EPYC, Intel Xeon).", "r²SCAN+rVV10 elastic constants in VASP, 6 runs (100 atoms): 662 to 1,187 s each on 16 vCPUs (AMD EPYC, Intel Xeon).", "HSE06 levels in VASP, 4 runs (100 atoms): 147 to 259 s each on 16 vCPUs (AMD EPYC, Intel Xeon).", "r²SCAN optical spectrum in VASP, 4 runs (100 atoms): 404 to 726 s each on 16 vCPUs (AMD EPYC, Intel Xeon)."]}